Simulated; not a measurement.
{"subject": "Diffusion of one Cu adatom on monolayer WS₂ under 3% of biaxial tension", "series": ["Adatoms on monolayer WS₂ under 3% of biaxial tension, in which the adatom changes", "Cu adatoms on monolayer WS₂, under strain, in which the biaxial strain changes"], "substrate": "The cell has W₁₆S₃₂ and one adatom, in 13.06 × 13.06 Å at 60°, and is 18.6 Å high. The sheet is free-standing, with no atom held, and its unstrained r²SCAN+rVV10 lattice constant is 3.170 Å. The clean slab was relaxed in each semilocal method, also from one random shake, which found nothing lower by over 0.02 eV.", "method": {"r²SCAN+rVV10": "Plane-wave PAW in the DFT code, with a cutoff of 450 eV (the middle of a smooth one), 2 × 2 k-points centred on Γ, Gaussian smearing of 0.01 eV extrapolated to zero, and a dipole correction. Spin is collinear, with a free moment. Each site and saddle is converged to 0.03 eV/Å on DFT's own forces, and each saddle's DFT curvature along its path is negative or nearly zero, unless a doubt says otherwise. Forces had an SCF tolerance of 1e-6 eV an atom, which is looser than the default. Each energy had the default, and the program's search for lower electronic states.", "rev-vdW-DF2": "Converged in the same way at its own lattice constant (+0.1%), with a cutoff of 420 eV. Its points began at r²SCAN+rVV10's, and it had no search of its own for other sites or paths.", "PBEsol": "Converged in the same way at its own lattice constant (-0.8%), with a cutoff of 420 eV. Its points began at r²SCAN+rVV10's, and it had no search of its own for other sites or paths.", "HSE06+D3(BJ)": "Single points on r²SCAN+rVV10's structures, at 420 eV, with the search for lower electronic states. D3 has its published weights, under which its coefficients can jump along a path, so the barriers are HSE06's without it. Only each route's highest saddle was repeated.", "search": "The learned potential PET-MAD-S v1.6.0 and then PET-OMAD-S v1.0.0, corrected to this case's 18 r²SCAN+rVV10 points, proposed the structures. From 6 unlike places it found 2 sites and traced 2 paths between sites. Exchange with the surface's atoms isn't covered. Every energy here is DFT's, but which sites a saddle joins, and the stability of each point in other directions, rest on that corrected potential.", "left_out": "The energies have no zero-point or thermal part, and no spin–orbit coupling. The cell is neutral, and the surface has no defects but those named."}, "known_errors": ["Against 87 measured barriers on flat faces, mostly of metals, r²SCAN+rVV10's median error is 26% (0.08 eV), more often too high than too low, which misses our mark of 20%. Between cases that share an adatom or a substrate and differ by over 0.1 eV, it has the right order in 169 of 186 pairs, with a mean error of 47% of the mean difference. The measurements have errors too, and those of different laboratories sometimes differ severalfold. Only 9 of them aren't on metals (Ge(001), Si(001), TiO2(110), graphene), and there the median error is 31% (0.09 eV), or 26% in PBEsol.", "Against 26 measured adsorption energies of metal atoms, nearly all on metals, r²SCAN+rVV10's median error is 26% (0.53 eV; always guessing the measured median gives 15%), and it binds too strongly in 21. That misses our mark of 10%.", "A harder search from other starts, begun on another potential, was made for 10 random cases of this sort. It changed 1 of 8 barriers by over 0.03 eV (+0.03 eV), and 1 more had a value in only one of the searches. Rearranged structures are only met by chance, and it met one over 0.1 eV below the usual search's lowest in none of those cases. In one its lowest site was 0.4 eV (15%) higher.", "In 5 random cases on sheets, a wider cell changed barriers by a mean of 0.01 eV (2% of their mean size) and at most 0.02 eV, and adsorption energies by a mean of 0.03 eV (1% of their mean size) and at most 0.08 eV. In 1 case the larger cell gave no barrier."], "meanings": "An adsorption energy is from the clean slab and the free atom, and is negative where the atom binds. A barrier for hopping is the highest saddle on the lowest route that was found from the adatom's lowest site to a copy of it, less that site's energy. A structure counts as rearranged, and not as a site, if an atom of the slab has left its place, or if the adatom lies over 2 Å below where it would touch the slab from above (by covalent radii).", "energies_eV": {"barrier for hopping, in the easiest direction": {"r²SCAN+rVV10": 0.287, "rev-vdW-DF2": 0.178, "PBEsol": 0.298, "HSE06": 0.225}, "adsorption energy": {"r²SCAN+rVV10": -1.535, "rev-vdW-DF2": -1.177, "PBEsol": -1.577, "HSE06+D3(BJ)": -1.25}}, "agreement_between_methods": ["The barrier for hopping spans 0.120 eV among these 4 methods, or 49% of their mean size.", "The adsorption energy spans 0.400 eV among these 4 methods, or 29% of their mean size.", "They agree on the sign of each energy that more than one of them gives."], "rates_per_second": {"about": "At 25, 100, 250 and 400 °C, for crossing one copy of that saddle from the site that its barrier counts from, by transition-state theory with no tunnelling or recrossing. Every method takes r²SCAN+rVV10's prefactors, which treat the adatom alone, on a held slab, as a quantum harmonic oscillator. The prefactors haven't been checked against measurements, and an error of 0.1 eV in a barrier changes a rate 49-fold at 25 °C and 5.6-fold at 400 °C.", "hopping, in the easiest direction": {"prefactor": "4.9e12, 4.9e12, 4.9e12, 4.9e12 (from vibrations of 4.0, 4.0 and 4.5 THz at the site, and 3.7 and 4.0 THz across the saddle)", "r²SCAN+rVV10": "7.0e7, 6.5e8, 8.4e9, 3.4e10", "rev-vdW-DF2": "4.8e9, 1.9e10, 9.4e10, 2.3e11", "PBEsol": "4.5e7, 4.6e8, 6.6e9, 2.9e10", "HSE06": "7.8e8, 4.5e9, 3.3e10, 1.0e11", "fastest_over_slowest": "1.1e2, 42, 14, 7.9"}}, "routes_in_r²SCAN+rVV10": {"barrier for hopping, in the easiest direction": "Routes of this height span the whole plane. On the corrected potential one of them has 2 moves, of 1.9 and 1.9 Å, and advances by (-3.3, 0.0) Å."}, "sites_and_saddles_in_r²SCAN+rVV10": {"lowest site": {"place": "the site above W", "nearest_neighbours_A": "3 S at 2.24, 1 W at 2.71", "height_over_the_clean_slab's_outermost_atom_A": 1.17, "most_displaced_atom_of_the_slab": "S, by 0.05 Å", "adatom's_Bader_charge_e": 0.45, "adatom's_Hirshfeld_moment_muB": 0.24, "cell's_moment_muB": 1.0, "highest_filled_and_lowest_empty_level_at_the_sampled_k_points_from_the_vacuum_eV": {"HSE06+D3(BJ)": [-3.94, -3.74]}, "atoms_around_the_adatom_A": "Cu 0.00 0.00 0.00; S 1.67 0.97 -1.14; S 0.00 -1.93 -1.14; S -1.67 0.97 -1.14; W 0.00 0.00 -2.71; S 3.28 -1.90 -1.16; S 0.00 3.79 -1.16; S -3.28 -1.89 -1.16"}, "saddle of the hop": {"energy_over_the_lowest_site_eV": 0.287, "place": "0.8 Å from a hexagon's centre", "nearest_neighbours_A": "2 S at 2.24, 1 S at 3.06, 1 W at 3.24", "height_over_the_clean_slab's_outermost_atom_A": 1.53, "most_displaced_atom_of_the_slab": "S, by 0.04 Å", "adatom's_Bader_charge_e": 0.33, "adatom's_Hirshfeld_moment_muB": 0.4, "cell's_moment_muB": 1.0, "highest_filled_and_lowest_empty_level_at_the_sampled_k_points_from_the_vacuum_eV": {"r²SCAN+rVV10": [-4.38, -4.14], "HSE06+D3(BJ)": [-4.17, -3.87]}, "adatom's_rough_share_of_the_motion_along_the_path": 0.97, "atoms_around_the_adatom_A": "Cu 0.00 0.00 0.00; S 0.95 -1.36 -1.50; S -0.70 1.50 -1.50; S -2.30 -1.33 -1.52; W 0.96 0.55 -3.05; S 2.60 1.50 -1.52; W -0.67 -2.28 -3.06; W -2.31 0.56 -3.06"}, "other site 1": {"energy_over_the_lowest_site_eV": 0.196, "place": "a hexagon's centre", "nearest_neighbours_A": "3 S at 2.31", "height_over_the_clean_slab's_outermost_atom_A": 1.37, "most_displaced_atom_of_the_slab": "S, by 0.04 Å", "adatom's_Bader_charge_e": 0.4, "adatom's_Hirshfeld_moment_muB": 0.31, "cell's_moment_muB": 1.0, "highest_filled_and_lowest_empty_level_at_the_sampled_k_points_from_the_vacuum_eV": {"r²SCAN+rVV10": [-4.3, -4.07]}, "atoms_around_the_adatom_A": "Cu 0.00 0.00 0.00; S 1.63 -0.94 -1.33; S -1.63 -0.94 -1.33; S 0.00 1.89 -1.33; W 1.63 0.94 -2.88; W 0.00 -1.89 -2.88; W -1.63 0.94 -2.88; S 0.00 -3.78 -1.37; S 3.27 1.89 -1.37; S -3.27 1.89 -1.37"}}, "clean_surface": {"band_edges_on_a_Γ_centred_3x3_mesh_from_the_vacuum_eV": {"r²SCAN+rVV10": [-5.75, -4.52], "HSE06+D3(BJ)": [-5.95, -4.36]}, "the_same_at_the_k_points_of_the_adatom's_runs,_which_can_miss_the_edges": {"r²SCAN+rVV10": [-5.75, -4.23], "HSE06+D3(BJ)": [-5.95, -4.04]}}, "free_atom": {"moment_muB": {"r²SCAN+rVV10": 1.0, "rev-vdW-DF2": 1.0, "PBEsol": 1.0, "HSE06+D3(BJ)": 1.0}}, "run_times": ["r²SCAN+rVV10 scan of a sheet's lattice constant in the DFT code (3 atoms): 13 s on 8 vCPUs (AMD EPYC).", "r²SCAN+rVV10 relaxation of a clean slab (48 atoms): 110 s on 16 vCPUs (AMD EPYC).", "search for sites and paths on the learned potential PET-MAD-S v1.6.0 (49 atoms): 92 s on 8 vCPUs (Intel Xeon).", "r²SCAN+rVV10 single points that steer the search in the DFT code, 5 runs (49 atoms): 29 to 128 s each on 16 vCPUs (AMD EPYC, Intel Xeon).", "search for sites and paths on the learned potential PET-OMAD-S v1.0.0, corrected to the DFT points so far, 3 runs (49 atoms): 57 to 93 s each on 8 vCPUs (AMD EPYC).", "r²SCAN+rVV10 points that settle a minimum, and its search for lower states, in the DFT code, 2 runs (49 atoms): 302 to 422 s each on 16 vCPUs (Intel Xeon).", "r²SCAN+rVV10 points that settle a saddle, and its search for lower states, in the DFT code (49 atoms): 859 s on 16 vCPUs (Intel Xeon).", "r²SCAN+rVV10 single point of a clean slab, with the search for lower states, in the DFT code (48 atoms): 198 s on 16 vCPUs (Intel Xeon).", "r²SCAN+rVV10 states of a free atom in the DFT code (1 atoms): 31 s on 8 vCPUs (AMD EPYC).", "r²SCAN+rVV10 single point of a clean slab, for its band edges, in the DFT code (48 atoms): 8 s on one H100.", "r²SCAN+rVV10 single points for the adatom's vibrations in the DFT code, 2 runs (49 atoms): 211 to 281 s each on 16 vCPUs (AMD EPYC, AMD EPYC 9755).", "rev-vdW-DF2 scan of a sheet's lattice constant in the DFT code (3 atoms): 23 s on 8 vCPUs (AMD EPYC).", "rev-vdW-DF2 relaxation of a clean slab, 2 runs (48 atoms): 14 to 92 s each on 16 vCPUs (AMD EPYC, AMD EPYC 9755).", "rev-vdW-DF2 single point of a clean slab, with the search for lower states, in the DFT code (48 atoms): 46 s on 16 vCPUs (AMD EPYC).", "rev-vdW-DF2 states of a free atom in the DFT code (1 atoms): 23 s on 8 vCPUs (AMD EPYC).", "rev-vdW-DF2 points that settle a minimum, and its search for lower states, in the DFT code, 2 runs (49 atoms): 175 to 183 s each on 16 vCPUs (Intel Xeon).", "rev-vdW-DF2 points that settle a saddle, and its search for lower states, in the DFT code (49 atoms): 622 s on 16 vCPUs (Intel Xeon).", "PBEsol scan of a sheet's lattice constant in the DFT code (3 atoms): 12 s on 8 vCPUs (AMD EPYC).", "PBEsol relaxation of a clean slab, 2 runs (48 atoms): 10 to 62 s each on 16 vCPUs (AMD EPYC, AMD EPYC 9755).", "PBEsol single point of a clean slab, with the search for lower states, in the DFT code (48 atoms): 61 s on 16 vCPUs (Intel Xeon).", "PBEsol states of a free atom in the DFT code (1 atoms): 11 s on 8 vCPUs (AMD EPYC).", "PBEsol points that settle a minimum, and its search for lower states, in the DFT code, 2 runs (49 atoms): 100 to 121 s each on 16 vCPUs (AMD EPYC, Intel Xeon).", "PBEsol points that settle a saddle, and its search for lower states, in the DFT code (49 atoms): 120 s on 16 vCPUs (AMD EPYC).", "HSE06+D3(BJ) single point of a clean slab, with the search for lower states, in the DFT code (48 atoms): 33 s on one H100.", "HSE06+D3(BJ) states of a free atom in the DFT code (1 atoms): 22 s on 8 vCPUs (AMD EPYC).", "HSE06+D3(BJ) single point of a clean slab, for its band edges, in the DFT code (48 atoms): 16 s on one H100.", "HSE06+D3(BJ) single points, with the search for lower states, in the DFT code (49 atoms): 87 s on one H100."]}